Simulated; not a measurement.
{"formula": "NiS", "space_group": "P6_3/mmc", "property": "relaxed structure and ground state", "method": {"name": "optB86b-vdW", "program": "VASP 6.6.1", "in_general": "The crystal is relaxed with density functional theory in VASP, a plane-wave PAW code, using optB86b-vdW, a nonlocal van der Waals functional, with spin. DFT starts from a learned potential's guess (PET-MAD or PET-OMat) where that lies near the starting structure, and from the starting structure too where the guess goes far. A few collinear magnetic orders are tried wherever a moment survives, and the relaxation keeps the starting symmetry unless such an order lowers it. All this is at 0 K, for perfectly ordered crystals, without zero-point energy, spin–orbit coupling or a Hubbard U. VASP gives the energies, forces and stresses, and our own optimiser moves the atoms and the cell, with the stress corrected for the finite cutoff."}, "structure": {"cell": {"a": 3.434, "c": 5.163}, "sites": [["Ni", "2a", 0, 0, 0], ["S", "2c", "1/3", "2/3", 0.25]], "relaxed_in": "optB86b-vdW", "starting_structure": "a measured one from the Crystallography Open Database", "before_relaxation": {"space_group": "P6_3/mmc", "cell": {"a": 3.439, "c": 5.351}, "sites": [["Ni", "2a", 0, 0, 0], ["S", "2c", "1/3", "2/3", 0.25]]}}, "values": {"volume_Å3_per_atom": 13.18, "density_g_per_cm3": 5.72, "formation_energy_eV_per_atom": -0.353, "band_gap_eV": 0.0, "magnetic_order": "none"}, "measured": ["Measured at 300 K: a = 3.439 Å and c = 5.351 Å (Trahan et al., Physical Review B, 1970; COD 9009240). The relaxed volume is 3.8% smaller."], "notes_on_the_results": {"notes": ["Relaxed NiS: space group P6_3/mmc, 4 atoms in the primitive cell, 13.18 Å³ per atom, 5.72 g/cm³", "Neighbours: Ni has 6 S at 2.37 Å and 2 Ni at 2.58 Å [NiS₆ octahedron, angles 87 to 93°]. S has 6 Ni at 2.37 Å.", "Formation energy: −0.353 eV per atom, from ferromagnetic fcc Ni (space group Fm-3m) and orthorhombic S₈ (space group Fddd).", "Magnetism: no moments. No lower state came from starting with parallel or opposed spins.", "Band gap (optB86b-vdW): none, so it is a metal. The density of states at the Fermi level, averaged over about 0.1 eV, is 0.61 per eV per atom."]}, "run_times": {"this_calculation": ["VASP, optB86b-vdW single point, 11 runs (light settings): from 20 s (4 atoms, 486 k-points) to 1.9 min (8 atoms, 300 k-points, spin-polarised) on 16 vCPUs, summing to 11 min.", "The learned potential PET-OMat, finite-difference Hessian to precondition DFT's relaxation, 2 runs (4 atoms): 10 s each on 4 vCPUs (AMD EPYC).", "VASP, optB86b-vdW relaxation, 2 runs (4 atoms, 3 steps): 60 s (486 k-points) and 2.2 min (2,816 k-points) on 16 vCPUs (Intel Xeon).", "VASP, optB86b-vdW single point with band energies (4 atoms, 1,152 k-points, bands at 174 k-points): 56 s on 16 vCPUs (Intel Xeon).", "Together these used 4.0 vCPU-hours."]}}